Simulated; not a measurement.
{"formula": "YAu3Ga2", "space_group": "C2/m", "property": "optical response and colour of a metal", "method": {"name": "r²SCAN", "program": "dft", "known_error": "In our tests on 21 metals, its reflectance near 633 nm missed the measured one by 4 percentage points in the median, but by 19 to 28 in copper, TiN and AuAl₂, and in an earlier test by 38 in VN."}, "notes": ["The spectrum is that of independent particles, without local fields or spin–orbit coupling. The free electrons' damping isn't calculated, but taken as 0.1 eV. The transitions between bands are smeared by 0.1 eV, and their lifetimes, which would smooth peaks and dips, are left out.", "A reflectance is a flat surface's at normal incidence, and the colour is that of its mirror reflection in daylight. They and ε are means over polarisations. The film is free-standing and has that mean ε, and the sunlight is AM1.5G. The sphere is far smaller than the wavelength, and a value for a range is a mean over photon energy.", "r²SCAN puts the filled d bands of Au too high, so any transitions from them begin too low, in a true metal by some tenths of an eV.", "The lowest plasmon is taken as the first energy at which ε₁ rises through zero with an ε₂ under 2, or under 5 if that zero is sharp. The strongest peak of energy loss can lie far higher. Over 8 eV ε₁ often grazes zero, so the plasmon can be many eV wide, and another zero could have counted. Its energy hasn't been tested against measurement."], "values": {"unscreened_plasma_energy_of_free_electrons_eV": 4.33, "least_unscreened_plasma_energy_over_polarisations_eV": 3.28, "polarisation_of_plasmon_and_onset": "in the direction in which the crystal conducts best", "lowest_plasmon_eV": 12.98, "interband_onset_eV": null, "reflectance_percent": {"450 nm": 57, "550 nm": 63, "633 nm": 66, "650 nm": 67}, "permittivity_at_633_nm": {"ε1": -9.9, "ε2": 22}, "interband_ε2": {"0.5 eV": 86, "0.75 eV": 65, "1 eV": 42, "1.25 eV": 32, "1.5 eV": 31, "2 eV": 21, "3 eV": 11, "5 eV": 6.7}, "plasmonic_quality_−ε1/ε2_at_633_nm": 0.44, "colour_CIELAB": {"L*": 83, "a*": 0, "b*": 5, "C*": 5}, "sunlight_absorbed_by_an_opaque_piece_percent": 34, "daylight_through_a_10_nm_film_percent": 22, "width_of_hyperbolic_range_eV": 0.0, "absorption_of_a_small_sphere_in_water_um2_per_um3": {"400 to 700 nm": 17, "700 to 1350 nm": 4.0}, "mean_interband_ε2_from_800_to_2500_nm": 48}, "structure": {"cell": {"a": 15.932, "b": 4.449, "c": 6.667, "beta": 106.1}, "sites": [["Y", "4i", 0.121, 0, 0.1766], ["Au", "4i", 0.0655, 0, 0.6991], ["Au", "4i", 0.3108, 0, 0.0533], ["Au", "4i", 0.3596, 0, 0.4982], ["Ga", "4i", 0.2276, 0, 0.6671], ["Ga", "4i", 0.4895, 0, 0.1946]], "relaxed_in": "r²SCAN", "starting_structure": "a calculated one from the Alexandria database"}, "ground_state": {"method": "r²SCAN", "program": "dft", "energy_above_hull_meV_per_atom": 7, "magnetic_order": "none"}, "notes_on_the_results": {"notes": ["The free electrons' plasma energy is 4.33 eV (5.2 along b, 4.3 at 24° from a and 3.3 at 40° from c). The plasmon is given for light polarised in the direction in which the crystal conducts best. With the transitions between bands, the lowest plasmon lies at 12.98 eV, where that polarisation's ε₁ rises through zero and ε₂, with the free electrons' part, is 1.1.", "For light polarised in the direction in which the crystal conducts best, the ε₂ of the transitions between bands is already over 1 at 0.3 eV, the lowest energy that is looked at, so no onset is given. A clear window, in which it stays under 1 just above the plasmon, is looked for only where the plasmon lies under 5 eV.", "At 633 nm, depending on the polarisation, the reflectance runs from 62 to 70%, a contrast of 8 points.", "The absorption of a small sphere of it in water has no strong, clear peak between 0.5 and 5 eV, but rises to 72 μm² per μm³ by 5 eV. The sphere's plasmon needs ε₁ near −3.5 and a small ε₂.", "From 4.69 eV to 5.29 eV, ε₁ is negative for one polarisation and positive for another, and that is the widest of several such stretches. But to count as hyperbolic it has to be larger in size than ε₂ in both, and no such range is 0.05 eV wide. Within that stretch it comes nearest at 5.08 eV, where ε is −2.7 + 5.9i nearly perpendicular to the bc plane and 0.46 + 6.7i at 4° from c."]}, "run_times": {"this_property": ["r²SCAN single point with independent-particle optics (12 atoms, 315 k-points, 172 bands, k·p interpolation between the k-points): 62 s on 16 vCPUs (AMD EPYC)."]}}